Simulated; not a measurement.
{"film": "amorphous In–Ga–Zn oxide (In:Ga:Zn = 3:1:1)", "defect": "an oxygen vacancy", "method": "Plane-wave PAW DFT in VASP 6.6.1, with the potentials In_d, Ga_d_GW, Zn, O and H, at 450 eV, in a periodic amorphous cell of about 72 metal atoms, made self-consistent at the one k-point (¼, ¼, ¼). Each run begins with a rough one in PBEsol, which in a charged cell gives a BRMIX warning, as it starts from neutral atoms. Every run is a single point at a structure that r²SCAN relaxed in our DFT code, in a cell that a learned potential had quenched. A defect's structure is a minimum from a search about one site. It needn't be the lowest there, nor its charge the stable one. The cell has one defect for about 100 O, and a uniform background cancels any charge. Its O are matched to the perfect film's by the least movement, which also names any vacant site, and a distance from the defect is from the nearest of that site and its H. r²SCAN and LAK are meta-GGAs, and HSE06 is a screened hybrid. A shift is a core electron's binding energy, as XPS sees it, less its element's mean in the perfect cell. An initial-state shift has no hole, and is that of the depth of r²SCAN's 1s level, for the metals too. A shift with the hole comes from the cost in total energy of taking an electron from one atom's O 1s, In 3d, Ga 2p or Zn 2p shell and out of the cell, while the valence electrons relax, without spin, and the atoms and the other core electrons are held. That cost less the 1s level's depth is set against its mean over eight O, or two atoms of that metal, drawn at random from the perfect cell, and the difference is added to the initial-state shift. A defect's cell is aligned with the perfect one on the levels of the half of the atoms that lie furthest from the defect. The atoms described are any hydroxyl's O, the nearest metal to any H on metal and, where electrons are trapped, the nearby metal or pair of metals whose spheres gain most s electrons in r²SCAN. Beside an H, those must also match the metals that hold the electrons in our DFT code. If that leaves no O or no metal, the most changed one is added, which is that within 4 Å whose 1s level the defect moves most, up or down. In, Ga and Zn count as bonded to O within 2.65, 2.35 and 2.5 Å, and to H within 2.45, 2.2 and 2.25, and H to O within 1.3.", "film's_making": "The film is modelled by 8 cubic, periodic and stoichiometric cells of 168 atoms, with no surface and no hydrogen of their own. A learned potential cooled each from a melt, at 10 K/ps from 1,900 to 700 K, at no pressure. r²SCAN relaxed the cells to zero pressure, though a cube keeps a shear stress of about 1 GPa, and aged them: it put a vacancy (neutral, and +2) or a proton at each O, or a hydride beside each metal atom, relaxed, undid that and relaxed again, and kept any form that was over 0.04 eV lower with no O–O or metal–metal bond. A wider search can still find lower ones. A sputtered or ALD film isn't made so, and its structure may differ.", "known_errors": "An initial-state shift can have the wrong sign beside a defect: in our first 450 or so defects, r²SCAN's hole added 0.4 to 1.0 eV at a hydroxyl, and took 0.3 to 1.0 eV from a metal with trapped electrons, 0.2 ± 0.1 from a hydride's metal and 0.1 ± 0.2 from an O beside a vacancy. Beside a charged defect that was alone, with no free carriers, the shifts would be roughly 0.2 eV higher for each positive charge and lower for each negative one, which can be 100% of them, and that isn't added. The few drawn atoms leave the zero of the shifts with a hole unsure by about 0.04 eV, or 8% of a shift of 0.5 eV. In five defects' cells, a cutoff of 600 eV or four k-points moved r²SCAN's shifts by at most 0.01 eV, or 2% of their mean size. Between gases, such shifts were within about 5% of those of PySCF with all electrons, though each metal had only two or three gases. No larger cell was tried, and no second code has repeated a film.", "lab_check": "Against hydroxyls' measured O 1s shifts in eight crystalline hydroxides and oxyhydroxides, r²SCAN's were 14% (0.16 eV) off on average, mostly too small, which passes our bar of 25%. LAK's and HSE06's were 12% off. In amorphous InGaZnO₄, ZnGa₂O₄ and ZnAl₂O₄, seven separations of O 1s from a metal's line, less the same in that metal's own oxide, were 92% (0.23 eV) off in r²SCAN, which misses that bar, though the sources themselves scatter by 0.1 to 0.3 eV. The shifts of metal–metal bonds in GaSe and InSe had the right sign and were 33% too small, but are too few for a test. No shift at a vacancy or a hydride was checked.", "series": "XPS shifts: oxygen vacancies in amorphous In–Ga–Zn oxide (In:Ga:Zn = 3:1:1)", "cell": {"name": "cell 2, site 106", "atoms_with_no_defect": "In42 Ga14 Zn14 O98", "side_Å": 12.91, "film's_density_g/cm³": 6.27}, "charge": "0", "metals_about_the_vacant_site_in_the_perfect_film": "In3", "atoms_within_4_Å_of_the_defect_or_described_below,_by_their_numbers_in_this_cell,_xyz_in_Å": "the vacant site: 0.00 0.00 0.00; In 13: -1.33 -0.80 -0.61; In 29: 0.74 -0.86 1.40; In 33: 0.07 2.04 -0.90; O 153: -1.79 1.01 -1.69; O 164: -0.27 -1.52 -2.36; O 83: 1.28 1.16 -2.25; O 99: 2.73 -0.47 0.67; O 98: -0.77 2.71 0.84; O 110: 1.26 1.16 2.44; O 94: -3.02 0.29 0.36; O 71: -1.01 -0.95 2.77; O 163: 1.37 -2.83 0.51; O 162: 2.16 2.38 0.03; In 9: 2.97 0.60 -1.16; O 119: -1.93 -2.92 -0.03; Ga 53: 0.35 2.72 2.33; Zn 63: -1.77 -2.53 1.85; In 35: 1.24 -2.88 -1.99; O 86: 2.70 -1.20 -2.58", "about_this_form": ["In r²SCAN this form's highest filled level lies 0.3 to 0.7 eV under the conduction edge. "], "atoms": [{"line": "O 1s of atom 83", "is": "the most changed O within 4 Å", "neighbours_(and_how_many_O_each_metal_has)": "In at 2.01 Å (5 O), In at 2.07 Å (5 O), In at 2.08 Å (6 O)", "from_the_defect_Å": 2.83, "in_the_perfect_film": "In at 2.05 Å (6 O), In at 2.07 Å (5 O), In at 2.09 Å (6 O)", "moved_from_there_Å": 0.25, "initial-state_shift_in_r²SCAN_eV": -0.41, "of_which_the_change_from_the_perfect_film_eV": 0.26, "shift_with_the_hole_eV": {"r²SCAN": -0.42, "LAK": -0.44, "HSE06": -0.44}}, {"line": "In 3d of atom 13", "is": "a metal with a share of the trapped electrons", "neighbours": "O at 2.16, 2.17, 2.23 and 2.28 Å; nearest metal In at 2.88 Å", "from_the_defect_Å": 1.66, "in_the_perfect_film": "O at 2.06, 2.13, 2.15, 2.19, 2.20 and 2.31 Å; nearest metal Ga at 3.02 Å", "moved_from_there_Å": 0.44, "s_electrons_gained_in_r²SCAN": 0.12, "initial-state_shift_in_r²SCAN_eV": 0.3, "of_which_the_change_from_the_perfect_film_eV": 0.7, "shift_with_the_hole_eV": {"r²SCAN": -0.31, "LAK": -0.32, "HSE06": -0.38}}, {"line": "In 3d of atom 29", "is": "a metal with a share of the trapped electrons", "neighbours": "O at 2.16, 2.22, 2.25, 2.32 and 2.33 Å; nearest metal In at 2.88 Å", "from_the_defect_Å": 1.8, "in_the_perfect_film": "O at 2.03, 2.15, 2.18, 2.21, 2.22 and 2.29 Å; nearest metal Zn at 3.10 Å", "moved_from_there_Å": 0.24, "s_electrons_gained_in_r²SCAN": 0.09, "initial-state_shift_in_r²SCAN_eV": 0.21, "of_which_the_change_from_the_perfect_film_eV": 0.64, "shift_with_the_hole_eV": {"r²SCAN": -0.35, "LAK": -0.37, "HSE06": -0.43}}], "other_atoms_within_4_Å": {"columns": "the atom (and its neighbours), its distance from the defect in Å, its initial-state shift in r²SCAN, and the change in that from the perfect film, in eV", "rows": ["In 33 (5 O, was 6 O) 2.23 0.25 0.67", "O 153 (In3Ga) 2.66 0.01 0.21", "O 164 (In2Ga) 2.82 0.18 0.13", "O 99 (In4) 2.85 -0.06 0.15", "O 98 (In2Ga, was In2GaZn) 2.94 0.52 0.12", "O 110 (In3Ga) 2.98 0.51 0.10", "O 94 (InGa2) 3.05 -0.07 0.12", "O 71 (In2Zn2) 3.10 -0.33 -0.08", "O 163 (In4) 3.18 -0.13 -0.05", "O 162 (In3Zn) 3.22 -0.11 0.22", "In 9 (6 O) 3.24 -0.12 0.01", "O 119 (In3Zn) 3.50 0.33 -0.14", "Ga 53 (4 O) 3.59 0.14 0.02", "Zn 63 (4 O) 3.60 0.28 0.01", "In 35 (6 O) 3.72 -0.07 -0.01", "O 86 (In4) 3.93 0.02 -0.01"]}, "initial-state_shifts_in_r²SCAN_of_the_cell's_97_O": {"mean_change_from_the_perfect_film_of_the_12_within_4_Å_eV": 0.09, "greatest_eV": {"here": 0.86, "at_the_same_sites_in_the_perfect_film": 0.88}, "number_over_+0.8_eV": {"here": 1, "at_the_same_sites_in_the_perfect_film": 1}}, "mean_seconds_for_one_hole_on_16_vCPUs,_with_the_last_two_starting_from_r²SCAN's_orbitals": {"the start in PBEsol": 230, "r²SCAN": 361, "LAK": 499, "HSE06": 2406}, "run_times": ["r²SCAN ground state, with core levels and field gradients, in VASP, 2 runs (167 to 168 atoms): 664 to 946 s each on 16 vCPUs (AMD EPYC).", "single points with a core hole in r²SCAN, then LAK, then HSE06, in VASP, 3 runs (167 atoms): 3,328 to 3,656 s each on 16 vCPUs (Intel Xeon).", "LAK ground state, with core levels and field gradients, in VASP (167 atoms): 816 s on 16 vCPUs (AMD EPYC).", "HSE06 ground state, with core levels and field gradients, in VASP (167 atoms): 4,042 s on 16 vCPUs (AMD EPYC)."]}